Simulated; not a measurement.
{"formula": "LaC2", "space_group": "C2/c", "property": "plasma frequency and Fermi velocity", "method": {"name": "r²SCAN", "program": "The DFT code and BoltzTraP2 26.3.1", "known_error": "In our tests on 28 metals, its plasma frequencies missed the measured ones by 13% in the median and were mostly too high, most of all in the magnets Fe and FeSn, at 1.7 and 2.6 times the measured."}, "notes": ["BoltzTraP2 interpolated the bands from 4505 irreducible k-points. The sums over the Fermi surface are at 300 K, without spin–orbit coupling. The plasma frequency is Drude's, unscreened. All electrons are taken to have one mean free path λ, which isn't calculated. Correlations that make electrons heavier are left out."], "values": {"plasma_frequency_eV": 4.49, "rms_fermi_velocity_1e5_m_per_s": 6.86, "resistivity_times_mean_free_path_1e-16_ohm_m2": 17.8, "lowest_plasma_frequency_eV": 3.46, "highest_plasma_frequency_eV": 5.12, "resistivity_times_mean_free_path_along_best_axis_1e-16_ohm_m2": 14.2, "resistivity_times_mean_free_path_along_worst_axis_1e-16_ohm_m2": 28.0}, "structure": {"cell": {"a": 6.865, "b": 4.402, "c": 7.116, "beta": 105.36}, "sites": [["La", "4e", 0, 0.1972, 0.25], ["C", "8f", 0.2055, 0.3636, 0.9501]], "relaxed_in": "r²SCAN", "starting_structure": "a calculated one from the Alexandria database"}, "ground_state": {"method": "r²SCAN", "program": "dft", "energy_above_hull_meV_per_atom": 0, "magnetic_order": "none"}, "notes_on_the_results": {"notes": ["The plasma frequency is 5.12 eV at 13° from the normal to the bc plane, 4.71 along b and 3.46 at 13° from c, with a root mean square of 4.49. On their own k-mesh, these sums have 0.28 states per eV and atom at the Fermi level.", "The resistivity times λ is 14.2 × 10⁻¹⁶ Ω m² at 9° from the normal to the bc plane, 16.2 along b and 28.0 at 9° from c, with a harmonic mean of 17.8."]}, "run_times": {"this_property": ["r²SCAN single point with band energies, 8 runs (6 atoms, 486 k-points): from 6 s (bands at 209 k-points) to 22 s (bands at 2,253 k-points) on 16 vCPUs (AMD EPYC), summing to 1.7 min.", "BoltzTraP2, band interpolation and Boltzmann transport, 3 runs (6 atoms): from 10 s (3 bands, 209 irreducible k-points) to 16 s (4 bands, 1,524 irreducible k-points) on 4 vCPUs (Intel Xeon), summing to 37 s.", "BoltzTraP2, band interpolation and Boltzmann transport (6 atoms, 4 bands, 4,505 irreducible k-points): 1.9 min on 32 vCPUs (AMD EPYC).", "Together these used 90 vCPU-minutes."]}}